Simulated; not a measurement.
{"formula": "LuCoC2", "space_group": "Amm2", "property": "the elastic constants, and the bulk, shear and Young's moduli, in HSE06", "method": {"name": "small strains in HSE06, starting from the crystal as relaxed in HSE06", "program": "dft", "run_in": "HSE06", "as_run": ["The DFT code strained the relaxed crystal in HSE06. Its stresses are corrected for a coarse k-mesh by runs of r²SCAN. r²SCAN has next to no gap there, so a second coarse mesh checks that correction."], "by_quantity": ["bulk modulus: HSE06, Hill's mean"], "in_general": "The crystal is relaxed in HSE06, with D3 dispersion if its ground state is in HSE06+D3 or has layers, chains or molecules, and strained slightly along each independent direction, in its magnetic order. Each cell's atoms are relaxed on a coarse k-mesh, and r²SCAN's change of stress on a fine one corrects for that, except in magnetic, correlated or nearly gapless insulators. The moduli are Hill's means at 0 K. The DFT code relaxes the crystal and each strained cell's atoms, and gives the stresses. Our own scripts combine them and fit the constants.", "caveats": ["Those differ slightly, which adds to the error of any difference between the runs, and can by itself fail a check."]}, "values": {"bulk_modulus_in_HSE06_in_GPa": 188, "shear_modulus_in_HSE06_in_GPa": 107, "Young's_modulus_in_HSE06_in_GPa": 269}, "structure": {"cell": {"a": 3.418, "b": 4.417, "c": 5.975}, "sites": [["Lu", "2a", 0, 0, 0], ["Co", "2b", 0.5, 0, 0.384], ["C", "4e", 0.5, 0.1545, 0.6874]], "relaxed_in": "HSE06", "starting_structure": "a calculated one from the Materials Project"}, "notes_on_the_results": {"notes": ["The DFT code strained the relaxed crystal in HSE06. Its stresses are corrected for a coarse k-mesh by runs of r²SCAN. r²SCAN has next to no gap there, so a second coarse mesh checks that correction.", "Elastic constants in GPa (atoms relaxed under strains of about 2%, x along a and y in the plane of a and b): C₁₁ = 248, C₁₂ = 85.3, C₁₃ = 87.1, C₂₂ = 440, C₂₃ = 199, C₃₃ = 358, C₄₄ = 156, C₅₅ = 79.5, C₆₆ = 93.8.", "A polycrystal, by Hill's mean: bulk modulus 188 GPa, shear modulus 107 GPa, Young's modulus 269 GPa, Poisson's ratio 0.26.", "With 756 k-points on the coarse mesh in place of 729, the bulk and shear moduli are 188 and 107 GPa, and single strains' stiffnesses move by up to 1%.", "Held at HSE06's lattice and not its own, and with its atoms relaxed, r²SCAN gives a bulk modulus of 188 GPa and a shear modulus of 108 GPa."], "on_the_method": {"caveats": ["With 756 k-points on the coarse mesh in place of 729, the bulk and shear moduli are 188 and 107 GPa, and single strains' stiffnesses move by up to 1%."]}}, "run_times": {"this_calculation": ["r²SCAN relaxation in a fixed cell for the elastic constants, 7 runs (4 atoms, 8,800 k-points): from 2.0 min (5 steps) to 8.2 min (6 steps) on 16 vCPUs, summing to 33 min.", "HSE06 relaxation in a fixed cell for the elastic constants, 6 runs (4 atoms, 9×9×9 k-mesh): from 4.6 min to 9.9 min (both of those: 5 steps) on 16 vCPUs, summing to 42 min.", "r²SCAN single point for the elastic constants, 12 runs (4 atoms): from 8 s (9×9×9 k-mesh) to 14 s (756 k-points) on 4 vCPUs (AMD EPYC), summing to 2.3 min.", "r²SCAN single point for the elastic constants, 6 runs (4 atoms, 8,800 k-points): 37 to 72 s each on 16 vCPUs, summing to 5.2 min.", "HSE06 single point for the elastic constants, 6 runs (4 atoms, 756 k-points): 84 s to 2.8 min each on 16 vCPUs, summing to 12 min.", "Together these used 24 vCPU-hours."]}}